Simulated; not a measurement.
{"material": "ZrO2 with Y on 6.25% of the cation sites and compensating vacancies on 1.56% of the O sites, as a (111) film at +2% biaxial strain", "series": ["Fluorite oxides with 2 Y on cation sites and 1 anion vacancy, in a cell of 32 formula units, as a (111) film at +2% strain: the host changes", "ZrO2 with 2 X on cation sites and 1 anion vacancy, in a cell of 32 formula units, as a (111) film at +2% strain: the element X changes", "ZrO2 with 2 Y on cation sites and 1 anion vacancy, in a cell of 32 formula units, as a (111) film: the strain changes", "ZrO2 with 2n Y on cation sites and n anion vacancies, in a cell of 32 formula units, as a (111) film at +2% strain: the number n changes"], "method": "Plane-wave PAW DFT in our DFT code, with static nuclei, in a neutral periodic cell of 32 formula units, Zr30Y2O63. Structures were searched with the learned potential PET-MAD, which also proposed the steps, and relaxed on r²SCAN+rVV10's forces at the k-point (¼, ¼, ¼). Values in r²SCAN, PBEsol and LDA are each relaxed again in that functional, on its own lattice, and HSE06's are single points on the r²SCAN+rVV10 structures. Energies, gaps and charges are taken on four k-points that include Γ, after a search for lower electronic states, which also tries spin in the main method, and in the others if the gap is narrow. A gap is between the last filled and the first empty level there, a defect's included. The smooth cutoff is centred at 570 eV, or 510 eV in HSE06. The film is a bulk cell with no surfaces, whose plane is held at this strain from the same composition's stress-free polar phase (positive is tensile). It can stretch and shear out of that plane. The polar phase's long axis is a, its polar and spacer layers alternate along b, and its polar axis is c. Space groups are those of the pure oxides. The starting state was tested for a plateau by relaxing its atoms further, towards 0.001 eV/Å, and then its cell if they moved, and any fall of over 0.5 meV per formula unit was kept. The reversed states and any minimum on a route weren't tested so. The cations are in one fixed quasi-random arrangement. Coordinations are Hoppe's effective ones, with their weighted bond lengths. The dopants' and vacancies' sites aren't searched again in the reversed state, so it can differ in energy. Uniform reversal is a climbing elastic band on which the rows of anions along c are held in step, as is the ions' net shift along a and b. The atoms are otherwise free. A barrier is its top over the starting state. That top wasn't tested for a second unstable direction, so a lower way may lie beside it. The polarisation is half the charge that a reversal moves along c, by Berry phases. Those phases, and the images' and the reversed state's energies, are at (¼, ¼, ¼). The steepest slope is the field along c at which the band's own path would run downhill throughout. Nothing is relaxed in a field, so it only estimates the intrinsic coercive field. Real films switch by nuclei and moving walls, at lower fields. The free path holds no atoms, and its barrier depends on the cell's size. It was searched with PET-MAD, on which its way between the saddles rests. The other methods have only the saddle that is highest in the main one.", "known_errors": ["The checks against measurements give mean differences, for r²SCAN+rVV10 unless another method is named. Our marks were set beforehand. A value's is in brackets, and changes between compositions or stresses have to be within 50% of their size, with 80% going the right way.", "The polarisation by the tetragonal route, against spontaneous ones inferred from Y-doped HfO2 films: 12% off on 3 values (mark 20%). This met our marks.", "That polarisation, against √3 times the remanent one of (111) HfO2 films with Ce, Y or Zr: 2.1 times as large on 5 values (mark 20%); the changes are 46% off; 2 of 2 go the right way. This missed our marks. A remanent value counts only the part of a film that is polar and switches.", "The steepest slope of a uniform reversal's energy against its polarisation, on the route where it's least, against the coercive fields along c of (111) HfO2 films with Ce, Y or Zr: 7.7 times as large on 5 values (mark 50%). This missed our marks. Films switch by nuclei and moving walls.", "Barriers have no measured values. Other dopants weren't checked, nor the effects of vacancies or strain.", "VASP's r²SCAN+rVV10 differs by 4% on 22 barriers (of 74 meV per formula unit on average).", "In undoped crystals, on 24 barriers (of 106 meV per formula unit on average), the differences from the RPA are 5% for r²SCAN+rVV10, 7% for r²SCAN, 5% for PBEsol, 9% for LDA and 12% for HSE06.", "The free path is searched twice, the second time harder, and the lower sound one is kept. ", "Our DFT code warns that the Berry phases' mesh is coarse, but 2×2×4 k-points changed 15 polarisations by 0.3% at most.", "Another quasi-random arrangement of the dopants changed 48 uniform barriers by 11% on average, and 37 meV per formula unit at most."], "doubts": ["Some of these results are doubtful; see the notes after them."], "starting_state": {"r²SCAN+rVV10": {"a_b_c_A": [5.319, 5.119, 5.144], "angles_deg": [91.4, 91.5, 91.4], "volume_per_cation_site_A3": 34.99, "by_element": {"Y": {"coordination": 6.4, "bond_A": 2.278, "bader_charge_e": 2.25}, "Zr": {"coordination": 6.5, "bond_A": 2.151, "bader_charge_e": 2.69}, "O": {"coordination": 3.3, "bond_A": 2.157, "bader_charge_e": -1.35}}, "mean_anion_shifts_from_fluorite_A": {"tetragonal_along_a": 0.353, "polar_along_c": 0.239, "antipolar_along_c": 0.236}, "mean_stress_in_the_plane_GPa": 5.8}, "gap_eV": {"r²SCAN+rVV10": 3.81, "HSE06": 4.91}}, "uniform_reversal": {"by the tetragonal structure": {"motion": "The threefold oxygens go back through their fluorite sites, and the same layers end polar.", "barrier_meV_per_formula_unit": {"r²SCAN+rVV10": 21.2, "r²SCAN": 20.2, "HSE06": 20.7}, "polarisation_uC_per_cm2": {"r²SCAN+rVV10": 41.9, "r²SCAN": 39.5, "PBEsol": 42.9, "LDA": 44.9}, "steepest_slope_as_a_field_there_and_back_MV_per_cm": {"r²SCAN+rVV10": [6.5, 4.0], "r²SCAN": [7.4, 3.5], "PBEsol": [7.3, 4.1], "LDA": [7.2, 5.7]}, "reversed_state's_energy_meV_per_formula_unit": {"r²SCAN+rVV10": 11.4, "r²SCAN": 11.3, "PBEsol": 10.5}, "r²SCAN+rVV10": {"tetragonal_minimum": "a distorted one, in which only 69% of the Hf and Zr that could have eight bonds keep them", "polarisation_normal_to_the_film_uC_per_cm2": 23.8, "anions'_mean_travel_against_the_cations_A": 0.473, "effective_charge_of_an_anion_over_that_travel_e": -1.96, "images": {"charge_switched_uC_per_cm2": [0.0, 5.9, 12.3, 19.2, 27.1, 34.7, 40.7, 45.1, 54.4, 65.2, 70.7, 77.3, 83.8], "energy_meV_per_formula_unit": [0.0, 3.6, 10.0, 12.7, 9.5, 3.1, -0.4, 4.4, 15.2, 21.0, 19.6, 14.7, 11.4], "largest_force_left_eV_per_A": 0.03}}, "top": {"r²SCAN+rVV10": {"a_b_c_A": [5.302, 5.134, 5.125], "angles_deg": [91.5, 91.9, 91.4], "volume_per_cation_site_A3": 34.82, "by_element": {"Y": {"coordination": 6.6, "bond_A": 2.271, "bader_charge_e": 2.25}, "Zr": {"coordination": 6.2, "bond_A": 2.139, "bader_charge_e": 2.69}, "O": {"coordination": 3.2, "bond_A": 2.147, "bader_charge_e": -1.35}}, "mean_anion_shifts_from_fluorite_A": {"tetragonal_along_a": 0.318, "polar_along_c": -0.126, "antipolar_along_c": -0.118}, "mean_stress_in_the_plane_GPa": 4.0}, "gap_eV": {"r²SCAN+rVV10": 4.03, "HSE06": 5.13}}}, "with the layers changing roles": {"motion": "The spacer layers turn polar as the polar ones turn into spacers. Halfway is the Pbcn structure, or the tetragonal one where the antipolar shift vanishes.", "barrier_meV_per_formula_unit": {"r²SCAN+rVV10": 15.9, "r²SCAN": 14.0, "PBEsol": 15.1, "HSE06": 13.3}, "polarisation_uC_per_cm2": {"r²SCAN+rVV10": 40.3, "r²SCAN": 37.9, "PBEsol": 41.0}, "steepest_slope_as_a_field_there_and_back_MV_per_cm": {"r²SCAN+rVV10": [4.9, 2.8], "r²SCAN": [4.6, 2.6], "PBEsol": [4.9, 2.8]}, "reversed_state's_energy_meV_per_formula_unit": {"r²SCAN+rVV10": 10.0, "r²SCAN": 8.2, "PBEsol": 9.6}, "antipolar_shift_near_halfway_A": {"r²SCAN+rVV10": 0.03, "r²SCAN": 0.03, "PBEsol": 0.03}, "r²SCAN+rVV10": {"polarisation_normal_to_the_film_uC_per_cm2": 22.9, "anions'_mean_travel_against_the_cations_A": 0.456, "effective_charge_of_an_anion_over_that_travel_e": -1.96, "images": {"charge_switched_uC_per_cm2": [0.0, 3.5, 6.2, 9.0, 12.9, 18.0, 22.7, 33.1, 43.8, 53.4, 64.6, 72.5, 80.5], "energy_meV_per_formula_unit": [0.0, 1.2, 3.3, 6.3, 10.4, 13.9, 14.8, 10.3, 6.2, 11.3, 15.8, 13.6, 10.0], "largest_force_left_eV_per_A": 0.03}}, "top": {"r²SCAN+rVV10": {"a_b_c_A": [5.285, 5.149, 5.122], "angles_deg": [91.4, 92.1, 91.5], "volume_per_cation_site_A3": 34.8, "by_element": {"Y": {"coordination": 6.5, "bond_A": 2.274, "bader_charge_e": 2.25}, "Zr": {"coordination": 6.2, "bond_A": 2.139, "bader_charge_e": 2.69}, "O": {"coordination": 3.2, "bond_A": 2.146, "bader_charge_e": -1.35}}, "mean_anion_shifts_from_fluorite_A": {"tetragonal_along_a": 0.316, "polar_along_c": -0.12, "antipolar_along_c": 0.131}, "mean_stress_in_the_plane_GPa": 3.4}, "gap_eV": {"r²SCAN+rVV10": 4.0, "HSE06": 5.12}}}, "across the cation planes": {"motion": "The threefold oxygens go on through a plane of cations, by the Pbcm structure. That moves charge the opposite way to the other two routes.", "barrier_meV_per_formula_unit": {"r²SCAN+rVV10": 148.7, "r²SCAN": 158.8, "PBEsol": 149.3, "LDA": 151.8, "HSE06": 176.9}, "polarisation_uC_per_cm2": {"r²SCAN+rVV10": 70.7, "r²SCAN": 72.4, "PBEsol": 70.4, "LDA": 70.5}, "steepest_slope_as_a_field_there_and_back_MV_per_cm": {"r²SCAN+rVV10": [16.6, 15.5], "r²SCAN": [17.2, 15.9], "PBEsol": [17.0, 15.7], "LDA": [18.4, 17.0]}, "reversed_state's_energy_meV_per_formula_unit": {"r²SCAN+rVV10": -2.3, "r²SCAN": -2.3, "PBEsol": -2.8, "LDA": -2.8}, "r²SCAN+rVV10": {"polarisation_normal_to_the_film_uC_per_cm2": 40.2, "anions'_mean_travel_against_the_cations_A": 0.781, "effective_charge_of_an_anion_over_that_travel_e": -2.01, "images": {"charge_switched_uC_per_cm2": [0.0, 8.3, 18.1, 30.9, 48.0, 68.9, 88.4, 106.8, 121.5, 132.8, 141.5], "energy_meV_per_formula_unit": [0.0, 6.7, 30.1, 75.6, 125.8, 148.3, 129.9, 85.3, 36.4, 6.0, -2.3], "largest_force_left_eV_per_A": 0.06}}, "top": {"r²SCAN+rVV10": {"a_b_c_A": [5.363, 5.061, 5.09], "angles_deg": [92.7, 91.6, 91.5], "volume_per_cation_site_A3": 34.48, "by_element": {"Y": {"coordination": 6.0, "bond_A": 2.274, "bader_charge_e": 2.24}, "Zr": {"coordination": 6.0, "bond_A": 2.136, "bader_charge_e": 2.67}, "O": {"coordination": 3.0, "bond_A": 2.13, "bader_charge_e": -1.34}}, "mean_anion_shifts_from_fluorite_A": {"tetragonal_along_a": 0.345, "polar_along_c": 0.613, "antipolar_along_c": 0.611}, "mean_stress_in_the_plane_GPa": 7.2}, "gap_eV": {"r²SCAN+rVV10": 3.76, "HSE06": 4.79}}}}, "easiest_uniform_route": {"r²SCAN+rVV10": "with the layers changing roles", "r²SCAN": "with the layers changing roles", "PBEsol": "with the layers changing roles", "HSE06": "with the layers changing roles"}, "lowest_free_path_found": {"search": "PET-MAD relaxed 14 paths, towards 3 reversed states. The one that was kept, by its r²SCAN+rVV10 top, began as the route with the layers changing roles, taken as a moving front. It has 2 high summits in PET-MAD, of which r²SCAN+rVV10 refined 2.", "barrier_meV_per_formula_unit": {"r²SCAN+rVV10": 11.6, "r²SCAN": 9.6, "PBEsol": 10.7, "LDA": 12.0, "HSE06": 7.8}, "r²SCAN+rVV10": {"barrier_eV_per_cell": 0.37, "barrier_over_the_lowest_uniform_one": 0.73, "rows_of_oxygen_at_the_top": {"under a fifth of the way": 0, "on their way": 6, "over four fifths of the way": 10}}, "top": {"r²SCAN+rVV10": {"a_b_c_A": [5.294, 5.146, 5.124], "angles_deg": [91.4, 92.0, 91.4], "volume_per_cation_site_A3": 34.86, "by_element": {"Y": {"coordination": 6.4, "bond_A": 2.272, "bader_charge_e": 2.25}, "Zr": {"coordination": 6.3, "bond_A": 2.14, "bader_charge_e": 2.69}, "O": {"coordination": 3.2, "bond_A": 2.148, "bader_charge_e": -1.35}}, "mean_anion_shifts_from_fluorite_A": {"tetragonal_along_a": 0.333, "polar_along_c": -0.157, "antipolar_along_c": 0.174}, "mean_stress_in_the_plane_GPa": 3.4}, "gap_eV": {"r²SCAN+rVV10": 3.97, "HSE06": 5.09}}}, "changes": {"from": "ZrO2 with Y on 6.25% of the cation sites and compensating vacancies on 1.56% of the O sites, as a (111) film at 0% biaxial strain", "the barrier to uniform reversal by the tetragonal structure, in meV per formula unit": {"r²SCAN+rVV10": -11.0, "r²SCAN": -11.7, "HSE06": -10.9, "methods_agree_on_the_sign": "yes"}, "the barrier to uniform reversal with the layers changing roles, in meV per formula unit": {"r²SCAN+rVV10": -17.0, "r²SCAN": -18.1, "PBEsol": -17.3, "HSE06": -18.5, "methods_agree_on_the_sign": "yes among these, but there is no value in LDA"}, "the barrier to uniform reversal across the cation planes, in meV per formula unit": {"r²SCAN+rVV10": 13.9, "r²SCAN": 13.3, "PBEsol": 11.9, "LDA": 14.5, "HSE06": 12.0, "methods_agree_on_the_sign": "yes"}, "the barrier on the lowest free path found, in meV per formula unit": {"r²SCAN+rVV10": -17.0, "r²SCAN": -19.0, "PBEsol": -17.2, "LDA": -12.1, "HSE06": -20.3, "methods_agree_on_the_sign": "yes", "note": "The two paths lead to different reversed states, by different routes, which the methods can rank differently."}, "the polarisation that reverses by the tetragonal structure, in μC/cm²": {"r²SCAN+rVV10": -6.1, "r²SCAN": -6.7, "PBEsol": -5.9, "LDA": -5.4, "methods_agree_on_the_sign": "yes"}, "the polarisation that reverses across the cation planes, in μC/cm²": {"r²SCAN+rVV10": 4.1, "r²SCAN": 4.6, "PBEsol": 4.0, "LDA": 3.7, "methods_agree_on_the_sign": "yes"}}, "r²SCAN+rVV10_structure_at_the_top_with_the_layers_changing_roles": {"cell_A": [[10.568, -0.062, -0.185], [-0.204, 10.293, -0.185], [-0.204, -0.062, 10.242]], "fractional_positions": {"Y": "0.0026 0.9946 0.0257; 0.2377 0.5004 0.2758", "Zr": "0.0116 0.9968 0.5248; 0.9908 0.2549 0.2777; 0.9930 0.2569 0.7753; 0.0068 0.5012 0.0201; 0.0146 0.4924 0.5247; 0.9896 0.7554 0.2778; 0.9926 0.7505 0.7717; 0.2376 0.9919 0.2803; 0.2411 0.9849 0.7732; 0.2381 0.2286 0.0017; 0.2601 0.2497 0.5211; 0.2407 0.4929 0.7784; 0.2563 0.7561 0.0281; 0.2598 0.7491 0.5221; 0.5036 0.0135 0.0266; 0.5149 0.0002 0.5309; 0.5008 0.2482 0.2816; 0.4907 0.2617 0.7833; 0.5102 0.5200 0.0125; 0.5123 0.4990 0.5238; 0.4919 0.7628 0.2808; 0.4895 0.7629 0.7788; 0.7404 0.9945 0.2714; 0.7452 0.9834 0.7734; 0.7603 0.2409 0.0130; 0.7597 0.2464 0.5200; 0.7318 0.4948 0.2690; 0.7430 0.4863 0.7709; 0.7610 0.7464 0.0114; 0.7589 0.7455 0.5156", "O": "0.1642 0.1084 0.1322; 0.0852 0.1084 0.3750; 0.1768 0.1034 0.6217; 0.1045 0.1202 0.8772; 0.0995 0.3621 0.1429; 0.1409 0.3614 0.4054; 0.1048 0.3645 0.6509; 0.1394 0.3679 0.8969; 0.1639 0.6051 0.1067; 0.0861 0.6140 0.3790; 0.1752 0.6052 0.6243; 0.0851 0.6021 0.8628; 0.1075 0.8552 0.1545; 0.1446 0.8686 0.4047; 0.1021 0.8660 0.6495; 0.1434 0.8607 0.8951; 0.4057 0.1679 0.1173; 0.3398 0.1438 0.3726; 0.4269 0.1444 0.6252; 0.3473 0.1319 0.8713; 0.3974 0.3854 0.3862; 0.3547 0.3829 0.6517; 0.3845 0.3812 0.9154; 0.4097 0.6399 0.1289; 0.3419 0.6567 0.3761; 0.4248 0.6421 0.6234; 0.3459 0.6380 0.8784; 0.3507 0.8925 0.1493; 0.3962 0.8936 0.4000; 0.3557 0.8812 0.6518; 0.3913 0.8859 0.9018; 0.6515 0.1305 0.1387; 0.5929 0.1109 0.3845; 0.6780 0.1026 0.6260; 0.5972 0.1231 0.8831; 0.5601 0.3952 0.1578; 0.6479 0.3649 0.3961; 0.6017 0.3623 0.6471; 0.6394 0.3755 0.9008; 0.6633 0.6208 0.1233; 0.5862 0.6147 0.3776; 0.6764 0.5988 0.6181; 0.5987 0.6231 0.8701; 0.5908 0.8866 0.1525; 0.6468 0.8677 0.3975; 0.6037 0.8629 0.6495; 0.6397 0.8751 0.9031; 0.9003 0.1455 0.1299; 0.8383 0.1397 0.3758; 0.9245 0.1417 0.6216; 0.8485 0.1272 0.8755; 0.8342 0.3863 0.1425; 0.8943 0.3849 0.3960; 0.8562 0.3794 0.6490; 0.8898 0.3721 0.8977; 0.9172 0.6431 0.1196; 0.8325 0.6422 0.3644; 0.9214 0.6406 0.6144; 0.8449 0.6250 0.8759; 0.8443 0.8791 0.1483; 0.8943 0.8839 0.3971; 0.8535 0.8800 0.6447; 0.8851 0.8669 0.8898"}}, "notes_on_the_results": {"doubts": ["In LDA, the reversed state of the route with the layers changing roles relaxed to a structure nearer to the tetragonal phase. It ended 0.20 Å rms from the pure tetragonal phase, with 0 atoms over 0.7 Å from its sites, and 15% of the way to the antipolar phase.", "On the free path HSE06 has only a point at the r²SCAN+rVV10 top, and is much lower there. Its own top may lie elsewhere on that path and be higher."]}, "run_times": ["tighter r²SCAN+rVV10 relaxations of the phases in our DFT code, 6 runs (95 atoms): 45 to 187 s each on 8 vCPUs (AMD EPYC, Intel Xeon).", "one route's r²SCAN+rVV10 relaxations and elastic bands in our DFT code, with starts and steps from PET-MAD, 4 runs (95 atoms): 460 to 1,390 s each on 8 vCPUs (AMD EPYC, Intel Xeon).", "a search for paths with PET-MAD, and its r²SCAN+rVV10 saddles in our DFT code, 2 runs (95 atoms): 1,250 to 1,804 s each on 16 vCPUs (AMD EPYC, Intel Xeon).", "r²SCAN+rVV10 single points in our DFT code, with a search for lower electronic states and Bader charges (95 atoms): 3,750 s on 8 vCPUs (Intel Xeon).", "the phases, bands and saddle relaxed again in r²SCAN, in our DFT code, with steps from PET-MAD (95 atoms): 2,064 s on 8 vCPUs (Intel Xeon).", "tighter r²SCAN relaxations of the phases in our DFT code (95 atoms): 414 s on 8 vCPUs (Intel Xeon).", "r²SCAN single points in our DFT code, with a search for lower electronic states (95 atoms): 1,610 s on 8 vCPUs (Intel Xeon).", "the phases, bands and saddle relaxed again in PBEsol, in our DFT code, with steps from PET-MAD (95 atoms): 916 s on 8 vCPUs (AMD EPYC).", "tighter PBEsol relaxations of the phases in our DFT code (95 atoms): 249 s on 8 vCPUs (Intel Xeon).", "PBEsol single points in our DFT code, with a search for lower electronic states (95 atoms): 104 s on 8 vCPUs (AMD EPYC).", "the phases, bands and saddle relaxed again in LDA, in our DFT code, with steps from PET-MAD (95 atoms): 3,101 s on 8 vCPUs (Intel Xeon).", "tighter LDA relaxations of the phases in our DFT code (95 atoms): 398 s on 8 vCPUs (Intel Xeon).", "LDA single points in our DFT code, with a search for lower electronic states (95 atoms): 180 s on 8 vCPUs (Intel Xeon).", "HSE06 single points in our DFT code, with a search for lower electronic states (95 atoms): 3,497 s on 16 vCPUs (Intel Xeon).", "r²SCAN+rVV10 single points in our DFT code, with a search for lower electronic states and Berry phases (95 atoms): 1,517 s on 8 vCPUs (AMD EPYC).", "r²SCAN single points in our DFT code, with a search for lower electronic states and Berry phases (95 atoms): 1,509 s on 8 vCPUs (AMD EPYC).", "PBEsol single points in our DFT code, with a search for lower electronic states and Berry phases (95 atoms): 699 s on 8 vCPUs (Intel Xeon).", "LDA single points in our DFT code, with a search for lower electronic states and Berry phases (95 atoms): 630 s on 8 vCPUs (Intel Xeon).", "HSE06 single points in our DFT code, with a search for lower electronic states (95 atoms): 12 s on one H100."]}